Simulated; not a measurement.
{"formula": "Li3NiOF3", "space_group": "P4/mmm", "property": "Bader charges", "method": {"name": "r²SCAN+U (U = 2.4 eV on Ni), with Bader's analysis of the density", "program": "our DFT code", "known_error": "In our tests on over 100 crystals, our DFT code's and VASP's mean charges of an element differed by 0.01 e in the median, and by about 0.3 e at most, in perchlorates, where our DFT code's match a calculation with all the electrons."}, "notes": ["A Bader charge is not an oxidation state: in a salt it's usually smaller, and in an alloy it also counts how the atoms share the space.", "Our own script averages the atoms' charges, and gives any maximum of the density on a bond between two like atoms of a non-metal or metalloid to those atoms.", "The remaining notes are on the crystal's structure and ground state.", "In our tests on five chlorides and bromides, the gap in r²SCAN with a U was up to 1.5 eV too narrow. We have tested no fluoride, whose gap may be several eV too narrow.", "r²SCAN+U can choose the wrong magnetic order, or give one to a crystal that really has none."], "caution": "The crystal's structure or ground state is in some doubt; see the notes after the results.", "values": {"mean_charges_e": {"Li": 0.91, "Ni": 1.32, "O": -1.37, "F": -0.89}, "mean_basin_volumes_Å3": {"Li": 2.8, "Ni": 8.5, "O": 11.7, "F": 13.0}}, "structure": {"cell": {"a": 2.872, "c": 8.172}, "sites": [["Li", "1a", 0, 0, 0], ["Li", "2h", 0.5, 0.5, 0.2479], ["Ni", "1b", 0, 0, 0.5], ["O", "1d", 0.5, 0.5, 0.5], ["F", "1c", 0.5, 0.5, 0], ["F", "2g", 0, 0, 0.2397]], "relaxed_in": "r²SCAN+U (U = 2.4 eV on Ni)", "starting_structure": "a calculated one from the Materials Project"}, "ground_state": {"method": "r²SCAN+U", "program": "our DFT code", "energy_above_hull_meV_per_atom": 55, "magnetic_order": "antiferromagnetic"}, "notes_on_the_results": {"notes": ["The remaining notes are on the crystal's structure and ground state.", "Learned potentials relaxed some other structures of this formula and put them higher, and DFT didn't calculate them, so one may still be lower."]}, "run_times": {"this_property": ["Our DFT code, r²SCAN+U single point with Bader charges (16 atoms, 320 k-points, spin-polarised): 31 s on 16 vCPUs (Intel Xeon)."]}}